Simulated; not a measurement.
{"formula": "La2NiAu3Ge4", "space_group": "P-4m2", "property": "orbital make-up of the electronic states", "method": {"name": "r²SCAN, with Löwdin's projections of the states", "program": "our DFT code", "known_error": "In our tests on 61 crystals, our DFT code and VASP agreed within 0.05 eV on a centre and 1 point on a share nine times in ten, but another choice of orbitals often changes a share by 10 to 60% of itself, and typically moves a centre by 0.1 eV, or by 0.3 for an early metal's d and 0.7 for a metal's p."}, "notes": ["Our DFT code projects the states on free atoms' orbitals, made orthogonal by Löwdin's method, and our own script averages over energy, so counts and shares are approximate.", "A shell's centre is the mean energy of the middle 80% of its filled states, over all its element's atoms, and its marks are the means around their 10% and 90% points. Its count includes its share of the bonds, so a formally empty shell has one too.", "Energies are from the Fermi level, and states are counted down to −12 eV, or −17 for La 5d, Ge 4s and Ge 4p. A shell may have gaps between its marks, so its centre is a mean and needn't be a level. Weight in a distant band can pull a mark far out, and the centre too.", "Densities of states are of both spins, and are converged to about 5%, except beside narrow peaks and in dips. Those at the Fermi level are averaged over about 0.1 eV, so beside a steep edge they take in its tail.", "The rest of the states lies in shells that aren't named, such as most elements' outer s, or in no orbital, as between the atoms. Most metals' empty p shells aren't projected on, so their neighbours' counts and shares take in part of that weight.", "The d shell of La is wide enough to take in part of the neighbours' states, so its weight in the filled states and at the Fermi level can be too high.", "The f shell of La is empty in the free atom, so its count is mixed in from other states, and its weight in the filled states and at the Fermi level depends much on the projection.", "These states are calculated without spin–orbit coupling, which would split Au 5d."], "values": {"filled_shells": {"La 5d": {"electrons_per_atom": 2.1, "centre_eV": -2.69, "lower_mark_eV": -8.1, "upper_mark_eV": -0.3}, "La 4f": {"electrons_per_atom": 0.2, "centre_eV": -1.94, "lower_mark_eV": -6.0, "upper_mark_eV": -0.2}, "Ni 3d": {"electrons_per_atom": 8.9, "centre_eV": -1.48, "lower_mark_eV": -2.5, "upper_mark_eV": -0.5}, "Au 5d": {"electrons_per_atom": 9.5, "centre_eV": -5.57, "lower_mark_eV": -6.7, "upper_mark_eV": -3.7}, "Ge 4s": {"electrons_per_atom": 1.5, "centre_eV": -8.73, "lower_mark_eV": -10.9, "upper_mark_eV": -2.7}, "Ge 4p": {"electrons_per_atom": 3.0, "centre_eV": -3.44, "lower_mark_eV": -6.8, "upper_mark_eV": -0.7}}, "states_at_the_fermi_level_per_eV_per_atom": 0.45, "mean_states_per_eV_per_atom_in_ranges_from_the_fermi_level": {"−1.5 to 0 eV": 0.73, "−0.3 to 0 eV": 0.49, "0 to 0.3 eV": 0.37, "0 to 1.5 eV": 0.33}, "shares_at_the_fermi_level_percent": {"Ge 4p": 32, "La 5d": 27, "Ni 3d": 17, "Au 5d": 8, "Ge 4s": 5, "La 4f": 4, "the rest": 7}, "states_at_the_fermi_level_per_eV_per_atom_of_its_element": {"La 5d": 0.61, "La 4f": 0.097, "Ni 3d": 0.78, "Au 5d": 0.11, "Ge 4s": 0.056, "Ge 4p": 0.36}}, "structure": {"cell": {"a": 4.38, "c": 10.525}, "sites": [["La", "2g", 0, 0.5, 0.2385], ["Ni", "1a", 0, 0, 0], ["Au", "1b", 0.5, 0.5, 0], ["Au", "2g", 0, 0.5, 0.6375], ["Ge", "1c", 0.5, 0.5, 0.5], ["Ge", "1d", 0, 0, 0.5], ["Ge", "2g", 0, 0.5, 0.8789]], "relaxed_in": "r²SCAN", "starting_structure": "a calculated one from the Alexandria database"}, "ground_state": {"method": "r²SCAN", "program": "our DFT code", "energy_above_hull_meV_per_atom": 63, "magnetic_order": "none"}, "notes_on_the_results": {"notes": ["Within 1.5 eV of the Fermi level the density of states, per eV and atom and averaged over about 0.1 eV, is highest (1.26) at −1.40 eV. It stays above half of that from −2.58 to −1.18 eV, which reaches beyond those 1.5 eV. Within 1.5 eV of the Fermi level it is lowest (0.17) at +0.75 eV."]}, "run_times": {"this_property": ["Our DFT code, r²SCAN single point with density of states (10 atoms, 256 k-points, 1,575-point k-mesh for the density of states): 29 s on 16 vCPUs (AMD EPYC)."]}}